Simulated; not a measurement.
{"formula": "RbPu2Br5", "space_group": "I4/mcm", "property": "magnetic ordering temperature, exchange couplings and magnons", "method": {"name": "r²SCAN+U (U = 1 eV on Pu) fit to collinear orders' energies, with a classical Monte Carlo", "program": "The DFT code and UppASD 6.0.2", "known_error": "Our tests had too few crystals with such spins to give its error."}, "notes": ["These values belong to the calculated collinear order, which may well not be the real one, and another order would have others.", "The couplings are from the energies of collinear orders, with the relaxed crystal held. 10 runs were made, in cells of up to 32 atoms. The k-meshes have 18 to 36 points.", "The Curie–Weiss temperature is much rougher than an ordering temperature, and can have the wrong sign where couplings compete.", "With the same couplings, quantum spins S would have mean-field and Curie–Weiss temperatures (S + 1)/S times as large as these classical ones.", "With a U the couplings and magnons may still be too strong. Classical spins order too low, which can hide that in the temperature.", "The remaining notes are on the crystal's structure and ground state.", "In our tests, r²SCAN+U put plutonium's dihalides, Pu₂Cl₅ and Pu₂Br₅ 40 to 110 meV per atom below mixtures of the metal and the trihalide. That is doubtful, since a study of the phase diagram of Pu and PuCl₃ found no lower chloride (Los Alamos report LADC-5728).", "The ground state's two gaps alone don't show whether spin–orbit coupling has inverted the bands.", "With spin–orbit coupling a gap in r²SCAN+U is usually too narrow, unless the bands are inverted, so it needn't be nearer the real one than the gap without.", "r²SCAN+U can choose the wrong magnetic order, or give one to a crystal that really has none."], "caution": "Some of these results are doubtful; see the notes after them.", "structure": {"cell": {"a": 8.388, "c": 14.763}, "sites": [["Rb", "4a", 0, 0, 0.25], ["Pu", "8h", 0.1501, 0.6501, 0], ["Br", "4c", 0, 0, 0], ["Br", "16l", 0.1506, 0.6506, 0.3683]], "relaxed_in": "r²SCAN+U (U = 1 eV on Pu)", "starting_structure": "a calculated one from the Alexandria database"}, "values": {"curie_temperature_K": null}, "ground_state": {"method": "r²SCAN+U", "program": "dft", "energy_above_hull_meV_per_atom": 0, "magnetic_order": "ferromagnetic", "kind_of_order_is_decided_in_this_method": false}, "notes_on_the_results": {"notes": ["Because of the f moments of Pu, none of the figures below is given as a value.", "They are fitted to E = −Σ J e·e over pairs of unit vectors, so a positive J favours parallel spins. There are 4 couplings, out to 7.8 Å, which take in those of longer bonds. Of the couplings, 1 is too small to tell from none, and taken as none. The fit misses the energies by 0.11 meV per spin, where those energies span 58 meV per spin. The spins are Pu 6.0 μB, by the orders' net moments. Spin–orbit coupling is left out, and the functional describes the f moments of Pu badly, so what follows may be far from the truth.", "The chief couplings in meV, each with the first atom's number of such neighbours: Pu–Pu +54.3 (1 at 3.56 Å), +1.2 (4 at 4.52 Å), +0.48 (2 at 6.39 Å).", "All of one atom's couplings add up to: Pu +60.1 meV.", "In the model this order is stable against every small turn, so no spiral, canting or other order lies lower.", "In a classical Monte Carlo (UppASD) it orders at 22 K, against 232 K in mean field. In one direction its order has next to no stiffness, since its layers or chains are hardly coupled or since couplings cancel, and a lone layer or chain of such spins never quite orders. So the Monte Carlo's figure is only an estimate: the temperature at which the order spreads across the finite sample that was simulated, or across one of its layers. Whether and where the real crystal orders would depend on its anisotropy and on quantum fluctuations, which are left out. The Curie–Weiss temperature is +232 K for these classical spins.", "Magnons, by UppASD's linear spin-wave theory without anisotropy: their band is 38 meV wide, and some spins twist almost freely, at least in one direction, so no stiffness is given for the long waves.", "The remaining notes are on the crystal's structure and ground state.", "The lowest calculated mixture of competing phases rests on the fitted energy of Pu, with which that metal's compounds can be off by 1 eV for each of its atoms. Alloys and other metal-rich compounds of Pu are left out in r²SCAN+U, and one of them might lower the mixture.", "The ground state's moments on plutonium are the spins alone, without the orbital moments that spin–orbit coupling brings. The real moments on plutonium, and their order, may be quite different, or they may vanish.", "The magnetic order is undecided, since the lowest states are too close to rank with confidence.", "The gap depends on the order: in r²SCAN+U and on the same k-points, another state, with opposed spins and no net moment, has a gap that is 0.05 eV wider."]}, "run_times": {"this_property": ["r²SCAN+U single point, 3 runs (16 atoms, 36 k-points, spin-polarised): 60 s to 3.3 min each on 4 vCPUs (Intel Xeon), summing to 5.4 min.", "r²SCAN+U single point, 7 runs (32 atoms, spin-polarised): from 32 s to 1.9 min (both of those: 18 k-points) on 16 vCPUs (Intel Xeon), summing to 8.4 min.", "UppASD, classical Heisenberg Monte Carlo temperature scan with the model's ground state and spin waves (4 spins and 14 couplings per cell, supercells of some thousands of spins): 42 s on 16 vCPUs (AMD EPYC).", "Together these used 2.8 vCPU-hours."]}}